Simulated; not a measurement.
{"formula": "SrPtGeSi", "space_group": "Cmcm", "property": "optical response and colour of a metal", "method": {"name": "r²SCAN", "program": "dft", "known_error": "In our tests on 21 metals, its reflectance near 633 nm missed the measured one by 4 percentage points in the median, but by 19 to 28 in copper, TiN and AuAl₂, and in an earlier test by 38 in VN."}, "notes": ["The spectrum is that of independent particles, without local fields or spin–orbit coupling. The free electrons' damping isn't calculated, but taken as 0.1 eV. The transitions between bands are smeared by 0.1 eV, and their lifetimes, which would smooth peaks and dips, are left out.", "A reflectance is a flat surface's at normal incidence, and the colour is that of its mirror reflection in daylight. They and ε are means over polarisations. The film is free-standing and has that mean ε, and the sunlight is AM1.5G. The sphere is far smaller than the wavelength, and a value for a range is a mean over photon energy.", "The lowest plasmon is taken as the first energy at which ε₁ rises through zero with an ε₂ under 2, or under 5 if that zero is sharp. The strongest peak of energy loss can lie far higher. Over 8 eV ε₁ often grazes zero, so the plasmon can be many eV wide, and another zero could have counted. Its energy hasn't been tested against measurement."], "structure": {"cell": {"a": 4.431, "b": 17.636, "c": 4.242}, "sites": [["Sr", "4c", 0, 0.1076, 0.25], ["Pt", "4c", 0, 0.3156, 0.25], ["Ge", "4c", 0, 0.4591, 0.25], ["Si", "4c", 0, 0.7511, 0.25]], "relaxed_in": "r²SCAN", "starting_structure": "a guess, made by putting other elements into another crystal's structure, and relaxing or resizing it with learned potentials"}, "values": {"unscreened_plasma_energy_of_free_electrons_eV": 4.74, "least_unscreened_plasma_energy_over_polarisations_eV": 2.94, "polarisation_of_plasmon_and_onset": "along c", "lowest_plasmon_eV": 15.4, "interband_onset_eV": null, "reflectance_percent": {"450 nm": 42, "550 nm": 41, "633 nm": 45, "650 nm": 47}, "permittivity_at_633_nm": {"ε1": -1.2, "ε2": 10}, "interband_ε2": {"0.5 eV": 42, "0.75 eV": 23, "1 eV": 23, "1.25 eV": 15, "1.5 eV": 15, "2 eV": 9.8, "3 eV": 11, "5 eV": 6.1}, "plasmonic_quality_−ε1/ε2_at_633_nm": 0.12, "colour_CIELAB": {"L*": 70, "a*": 3, "b*": 0, "C*": 3}, "sunlight_absorbed_by_an_opaque_piece_percent": 44, "daylight_through_a_10_nm_film_percent": 39, "width_of_hyperbolic_range_eV": 0.0, "absorption_of_a_small_sphere_in_water_um2_per_um3": {"400 to 700 nm": 21, "700 to 1350 nm": 8.8}, "mean_interband_ε2_from_800_to_2500_nm": 22}, "ground_state": {"method": "r²SCAN", "program": "dft", "energy_above_hull_meV_per_atom": 0, "magnetic_order": "none"}, "notes_on_the_results": {"notes": ["The free electrons' plasma energy is 4.74 eV (4.9 along a, 2.9 along b and 5.9 along c). The plasmon is given for light polarised along c, where the crystal conducts best. That polarisation's ε₁ first rises through zero at 2.07 eV, but with an ε₂ of 9.6 that is too damped to count as a plasmon. The lowest zero that is sharp, or has little loss, is the plasmon at 15.40 eV.", "For light polarised along c, the ε₂ of the transitions between bands is already over 1 at 0.3 eV, the lowest energy that is looked at, so no onset is given. A clear window, in which it stays under 1 just above the plasmon, is looked for only where the plasmon lies under 5 eV.", "At 633 nm, by axis, ε is 0.60 + 9.0i along a, −2.1 + 12i along b and −2.2 + 9.6i along c. Depending on the polarisation, it reflects 39% along a, 49% along b and 47% along c, a contrast of 10 points.", "The absorption of a small sphere of it in water has no strong, clear peak between 0.5 and 5 eV, but rises to 72 μm² per μm³ by 5 eV. The sphere's plasmon needs ε₁ near −3.5 and a small ε₂.", "From 2.90 eV to 7.49 eV, ε₁ is negative for one polarisation and positive for another, and that is the widest of several such stretches. But to count as hyperbolic it has to be larger in size than ε₂ in both, and no such range is 0.05 eV wide. Within that stretch it comes nearest at 6.96 eV, where ε is 1.9 + 6.0i along a, −1.5 + 4.1i along b and 0.96 + 5.6i along c."]}, "run_times": {"this_property": ["r²SCAN single point with independent-particle optics (8 atoms, 384 k-points, 68 empty bands, k·p interpolation between the k-points): 16 min on 4 vCPUs (AMD EPYC)."]}}